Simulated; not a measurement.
{"formula": "Sr2Ge3O8", "space_group": "P2_1/c", "property": "band gap", "method": {"name": "HSE06, without phonons or spin–orbit coupling, but for the values that name the coupling", "program": "dft", "known_error": "In our tests on crystals other than halides to which it gave 4 to 6 eV, HSE06 missed 14 measured band gaps by 0.4 eV on average, nearly always too narrow, and 28 edges of absorption by as much, either way."}, "values": {"band_gap_eV": 4.86, "gap_type": "direct", "valence_top_at": "Γ", "conduction_bottom_at": "Γ", "least_direct_gap_eV": 4.86, "band_gap_with_spin_orbit_eV": 4.86}, "structure": {"cell": {"a": 12.298, "b": 4.594, "c": 14.061, "beta": 93.91}, "sites": [["Sr", "4e", 0.0892, 0.2174, 0.1002], ["Sr", "4e", 0.3567, 0.7255, 0.0277], ["Ge", "4e", 0.1358, 0.175, 0.3846], ["Ge", "4e", 0.2173, 0.6766, 0.2664], ["Ge", "4e", 0.4764, 0.6693, 0.319], ["O", "4e", 0.0077, 0.2494, 0.4206], ["O", "4e", 0.1179, 0.6917, 0.8412], ["O", "4e", 0.1765, 0.1932, 0.7715], ["O", "4e", 0.2234, 0.7287, 0.6503], ["O", "4e", 0.2323, 0.2168, 0.4781], ["O", "4e", 0.3381, 0.7263, 0.3408], ["O", "4e", 0.455, 0.249, 0.075], ["O", "4e", 0.4966, 0.2078, 0.7965]], "relaxed_in": "r²SCAN", "starting_structure": "a calculated one from the Open Quantum Materials Database"}, "ground_state": {"method": "r²SCAN", "program": "dft", "energy_above_hull_meV_per_atom": 33, "band_gap_eV": 3.73, "magnetic_order": "none"}, "notes_on_the_results": {"notes": ["Spin–orbit coupling doesn't change the gap in r²SCAN on this structure, and so is taken not to change HSE06's."]}, "run_times": {"this_property": ["HSE06 single point with band energies (52 atoms, 6 k-points, bands at 6 k-points): 39 s on 32 vCPUs (AMD EPYC).", "r²SCAN+SOC single point with band energies (52 atoms, 12 k-points, with a search for the band edges over many further k-points): 63 s on 16 vCPUs (AMD EPYC).", "Together these used 38 vCPU-minutes.", "Of these, the runs added for a study of the band edges with spin–orbit coupling (methods run: r²SCAN+SOC) used 17 vCPU-minutes.", "A calculation may also rest on runs that weren't added for it."]}}